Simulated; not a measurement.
{"formula": "Ba2GeBi2", "space_group": "P2_1/c", "property": "refractive index and optical absorption", "method": {"name": "r²SCAN with spin–orbit coupling, by independent particles, with the shift that would give HSE06's gap without the coupling, and without excitons, local fields or phonons", "program": "dft", "known_error": "In our tests it missed 15 measured gaps of compounds of Tl, Pb or Bi by 0.4 eV on average, mostly too low, and eight refractive indices were 4% too high."}, "notes": ["Each transition is smeared by 0.1 eV, which limits how well an onset is placed.", "The remaining notes are on the crystal's structure and ground state.", "The ground state's two gaps alone don't show whether spin–orbit coupling has inverted the bands.", "Without spin–orbit coupling, the gap in r²SCAN+rVV10 of a compound of Pb, Bi or Po can be far wider than the real one, as it is in PbTe and Bi₂Te₃.", "With spin–orbit coupling a gap in r²SCAN+rVV10 is usually too narrow, unless the bands are inverted, so it needn't be nearer the real one than the gap without."], "values": {"refractive_index_at_long_wavelengths": 3.9, "electronic_permittivity": 15.2, "refractive_index_at_589_nm": 3.36, "refractive_index_at_589_nm_by_polarisation": {"at 42° from a": 3.23, "at 26° from c": 3.47, "along b": 3.4}, "birefringence_at_long_wavelengths": 0.579, "birefringence_at_589_nm": 0.237, "abbe_number": null, "onset_of_direct_absorption_at_1_per_μm_eV": 0.71, "onset_above_band_gap_eV": 0.39, "onset_of_direct_absorption_at_10_per_μm_eV": 1.14, "direct_absorption_at_589_nm_per_μm": 38, "efficiency_of_an_ideal_solar_cell_0.5_μm_thick_by_direct_absorption_percent": 5.1}, "structure": {"cell": {"a": 9.378, "b": 10.249, "c": 8.184, "beta": 106.06}, "sites": [["Ba", "4e", 0.0119, 0.1401, 0.255], ["Ba", "4e", 0.4886, 0.1631, 0.1141], ["Ge", "4e", 0.3706, 0.5338, 0.977], ["Bi", "4e", 0.2385, 0.0992, 0.6817], ["Bi", "4e", 0.2427, 0.6056, 0.6527]], "relaxed_in": "r²SCAN+rVV10", "starting_structure": "a guess, made by putting other elements into another crystal's structure, and relaxing or resizing it with learned potentials"}, "ground_state": {"method": "r²SCAN+rVV10", "program": "dft", "energy_above_hull_meV_per_atom": 31, "magnetic_order": "none"}, "notes_on_the_results": {"notes": ["Every transition is moved up by 0.18 eV, which without the coupling would make the least direct gap 0.65 eV, as in HSE06. The coupling narrows r²SCAN's least direct gap by 0.14 eV, to 0.33 eV, which the shift makes 0.50 eV. It narrows r²SCAN's band gap by 0.12 eV, and the same change turns the 0.44 eV in HSE06 into 0.32 eV.", "Some polarisation reaches 1 per μm at 0.64 eV, and at 0.85 eV all of them do, a spread of 0.21 eV. The first polarisation lies along b and the last at 17° from c, 90° apart.", "Up to 8 eV, the mean ε₂, smoothed by 0.1 eV, has a peak of 15 at 1.5 eV.", "Light of 589 nm lies above the direct gap, so the index there is the real part of a complex one, which we haven't tested and which can change fast with the wavelength. The mean index doesn't rise from 656 nm to 486, where it is 3.49 and 3.13, so it has no Abbe number.", "Sunlight (AM1.5G) offers 68.7 mA/cm² above the band gap of 0.32 eV, of which a film 500 nm thick on a mirror, with no reflection at its front, absorbs 60.2 by direct transitions. With only the radiative loss of a perfect absorber with that gap, a film's efficiency would be 5.1%.", "Without the coupling, by the same functional and shift, absorption would reach 1 per μm at 0.91 eV, which is 0.47 eV above its band gap of 0.44 eV; the spread between polarisations would be 0.29 eV; at 589 nm the absorption would be 39 per μm and the index 3.54; a film's efficiency would be 9.0%.", "The onsets share the error of HSE06's gap. In our tests on 27 semiconductors to which it gave under 1 eV, HSE06 missed the measured gap by 0.2 eV on average."]}, "run_times": {"this_property": ["r²SCAN single point (20 atoms, 16 k-points): 17 s on 4 vCPUs (AMD EPYC).", "r²SCAN single point (20 atoms, 60 k-points): 18 s on 16 vCPUs (AMD EPYC).", "r²SCAN single point with band energies, 3 runs (20 atoms, 36 k-points): from 14 s (bands at 11 k-points) to 43 s (bands at 87 k-points) on 16 vCPUs (AMD EPYC), summing to 76 s.", "HSE06 single point with band energies, 2 runs (20 atoms, 12 k-points, bands at 5 k-points): 25 to 34 s each on 32 vCPUs (AMD EPYC).", "r²SCAN+SOC single point with band energies (20 atoms, 24 k-points, with a search for the band edges over many further k-points): 50 s on 16 vCPUs (AMD EPYC).", "r²SCAN+SOC ground state and band symmetries (20 atoms, 4×4×4 k-mesh): 9.0 min on 16 vCPUs (AMD EPYC).", "r²SCAN+SOC single point with independent-particle optics (20 atoms, 24 k-points, 192-point k-mesh for the optics, 590 bands): 11 min on 16 vCPUs (AMD EPYC).", "r²SCAN single point with independent-particle optics, 2 runs (20 atoms, 295 bands): 80 s (48 k-points, 24-point k-mesh for the optics, k·p interpolation between the k-points) and 89 s (24 k-points, 192-point k-mesh for the optics) on 16 vCPUs (AMD EPYC).", "Together these used 7.3 vCPU-hours."]}}